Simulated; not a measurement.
{"formula": "YTiRh2", "space_group": "P4/mmm", "property": "optical response and colour of a metal", "method": {"name": "r²SCAN", "program": "dft", "known_error": "In our tests on 21 metals, its reflectance near 633 nm missed the measured one by 4 percentage points in the median, but by 19 to 28 in copper, TiN and AuAl₂, and in an earlier test by 38 in VN."}, "notes": ["The spectrum is that of independent particles, without local fields or spin–orbit coupling. The free electrons' damping isn't calculated, but taken as 0.1 eV. The transitions between bands are smeared by 0.1 eV, and their lifetimes, which would smooth peaks and dips, are left out.", "A reflectance is a flat surface's at normal incidence, and the colour is that of its mirror reflection in daylight. They and ε are means over polarisations. The film is free-standing and has that mean ε, and the sunlight is AM1.5G. The sphere is far smaller than the wavelength, and a value for a range is a mean over photon energy. The dip is the lowest clear local minimum from 390 to 750 nm, and its place is only rough.", "The lowest plasmon is taken as the first energy at which ε₁ rises through zero with an ε₂ under 2, or under 5 if that zero is sharp. The strongest peak of energy loss can lie far higher. Over 8 eV ε₁ often grazes zero, so the plasmon can be many eV wide, and another zero could have counted. Its energy hasn't been tested against measurement."], "structure": {"cell": {"a": 3.138, "c": 7.009}, "sites": [["Y", "1a", 0, 0, 0], ["Ti", "1b", 0, 0, 0.5], ["Rh", "2h", 0.5, 0.5, 0.2914]], "relaxed_in": "r²SCAN", "starting_structure": "a calculated one from the Alexandria database"}, "values": {"unscreened_plasma_energy_of_free_electrons_eV": 4.31, "least_unscreened_plasma_energy_over_polarisations_eV": 4.12, "polarisation_of_plasmon_and_onset": "along c", "lowest_plasmon_eV": 11.18, "interband_onset_eV": null, "reflectance_percent": {"450 nm": 46, "550 nm": 51, "633 nm": 47, "650 nm": 48}, "permittivity_at_633_nm": {"ε1": 4.1, "ε2": 17}, "dip_in_reflectance": {"wavelength_nm": 620, "reflectance_percent": 47}, "interband_ε2": {"0.5 eV": 42, "0.75 eV": 39, "1 eV": 39, "1.25 eV": 25, "1.5 eV": 21, "2 eV": 17, "3 eV": 16, "5 eV": 9.8}, "colour_CIELAB": {"L*": 76, "a*": -3, "b*": 3, "C*": 5}, "sunlight_absorbed_by_an_opaque_piece_percent": 44, "daylight_through_a_10_nm_film_percent": 24, "width_of_hyperbolic_range_eV": 0.0, "absorption_of_a_small_sphere_in_water_um2_per_um3": {"400 to 700 nm": 13, "700 to 1350 nm": 5.8}, "mean_interband_ε2_from_800_to_2500_nm": 33}, "ground_state": {"method": "r²SCAN", "program": "dft", "energy_above_hull_meV_per_atom": 41, "magnetic_order": "none"}, "notes_on_the_results": {"notes": ["The free electrons' plasma energy is 4.31 eV (4.1 across c and 4.7 along c). The plasmon is given for light polarised along c, where the crystal conducts best. That polarisation's ε₁ first rises through zero at 0.82 eV, but with an ε₂ of 28 that is too damped to count as a plasmon. The lowest zero that is sharp, or has little loss, is the plasmon at 11.18 eV.", "Up to 8 eV, the mean ε₂ of the transitions between bands has a local peak of 22 at 3.8 eV. For light polarised along c, the ε₂ of the transitions between bands is already over 1 at 0.3 eV, the lowest energy that is looked at, so no onset is given. A clear window, in which it stays under 1 just above the plasmon, is looked for only where the plasmon lies under 5 eV.", "At 633 nm, depending on the polarisation, it reflects 45% across c and 52% along c, a contrast of 7 points.", "The absorption of a small sphere of it in water has no strong, clear peak between 0.5 and 5 eV, but rises to 53 μm² per μm³ by 5 eV. The sphere's plasmon needs ε₁ near −3.5 and a small ε₂.", "From 0.82 eV to 1.73 eV, ε₁ is negative for one polarisation and positive for another, and that is the widest of several such stretches. But to count as hyperbolic it has to be larger in size than ε₂ in both, and no such range is 0.05 eV wide. Within that stretch it comes nearest at 1.40 eV, where ε is −6.3 + 21i across c and 5.9 + 27i along c."]}, "run_times": {"this_property": ["r²SCAN single point with independent-particle optics (4 atoms, 800 k-points, 400-point k-mesh for the optics, 73 bands, k·p interpolation between the k-points): 38 s on 4 vCPUs (AMD EPYC)."]}}